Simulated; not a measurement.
{"formula": "Cr2AlB2", "space_group": "Cmmm", "property": "electric field gradients and quadrupole couplings", "method": {"name": "r²SCAN", "program": "dft", "known_error": "In our tests on 74 crystals, none a known magnet or with a U, 83 quadrupole couplings lay typically 10% from the measured ones, but small ones can be far off, and in four salts with nearly degenerate d orbitals Fe's Mössbauer splittings were mostly 1.6 to 3 times too large."}, "notes": ["The gradients are for atoms at rest. Vzz is the tensor's principal value of largest size. A coupling is the size of eQVzz/h, for the isotope's tabulated quadrupole moment Q (Stone, IAEA, INDC(NDS)-0833, 2021).", "The gradients are those of the magnetic state, whose order, uneven filling of the orbitals or slight distortion can give a site a gradient or an asymmetry that the structure's symmetry forbids. Where it makes a site's atoms differ, the largest is given. An NQR line leaves out the hyperfine field of that order, which would split it.", "The remaining notes are on the crystal's structure and ground state.", "r²SCAN can give a metal moments that are too large, or that the real one lacks, and can choose the wrong order."], "caution": "Some of these results are doubtful; see the notes after them.", "structure": {"cell": {"a": 2.917, "b": 10.999, "c": 2.928}, "sites": [["Cr", "4i", 0, 0.1478, 0], ["Al", "2c", 0.5, 0, 0.5], ["B", "4j", 0, 0.2945, 0.5]], "relaxed_in": "r²SCAN", "starting_structure": "a calculated one from the Materials Project"}, "values": {"sites": {"Cr": {"Vzz_1e21_V_per_m2": -1.64, "asymmetry": 0.77, "isotope": "53Cr", "quadrupole_coupling_size_MHz": 5.94, "highest_NQR_line_MHz": 3.25}, "Al": {"Vzz_1e21_V_per_m2": -0.75, "asymmetry": 0.41, "Vzz_axis": "along b (towards a neighbouring B)", "isotope": "27Al", "quadrupole_coupling_size_MHz": 2.67, "highest_NQR_line_MHz": 0.776}, "B": {"Vzz_1e21_V_per_m2": 0.41, "asymmetry": 0.47, "isotope": "11B", "quadrupole_coupling_size_MHz": 0.402, "highest_NQR_line_MHz": 0.208}}}, "ground_state": {"method": "r²SCAN", "program": "dft", "energy_above_hull_meV_per_atom": 0, "magnetic_order": "antiferromagnetic"}, "notes_on_the_results": {"notes": ["By Löwdin's projections, Al's p orbital along the axis of Vzz holds 0.65 electrons, and the two across it 0.74 each on average. These counts move charge from anions to cations, so they compare only between sites with like neighbours, and to about 0.03 electron. So small an imbalance says little about the gradient.", "At Cr and B, a coarser mesh of k-points may change the gradient by up to a quarter, or by 0.04 × 10²¹ V/m² where it is small."]}, "run_times": {"this_property": ["r²SCAN single point with electric field gradients, 2 runs (10 atoms, spin-polarised): 81 s (1,944 k-points) and 1.7 min (4,761 k-points) on 16 vCPUs (Intel Xeon).", "r²SCAN single point (10 atoms, 1,008 k-points, spin-polarised): 29 s on 16 vCPUs (Intel Xeon).", "Together these used 57 vCPU-minutes."]}}